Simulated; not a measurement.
{"formula": "C30H18F12N6P2RhS6", "space_group": "C2/m", "property": "electric field gradients and quadrupole couplings", "method": {"name": "r²SCAN+rVV10", "program": "dft", "known_error": "In our tests on 74 crystals, none a known magnet or with a U, 83 quadrupole couplings lay typically 10% from the measured ones, but small ones can be far off, and in four salts with nearly degenerate d orbitals Fe's Mössbauer splittings were mostly 1.6 to 3 times too large."}, "notes": ["The gradients are for atoms at rest. Vzz is the tensor's principal value of largest size. A coupling is the size of eQVzz/h, for the isotope's tabulated quadrupole moment Q (Stone, IAEA, INDC(NDS)-0833, 2021). A site's number counts its element's sites in the structure's order.", "The gradients are those of the magnetic state, whose order, uneven filling of the orbitals or slight distortion can give a site a gradient or an asymmetry that the structure's symmetry forbids. Where it makes a site's atoms differ, the largest is given. An NQR line leaves out the hyperfine field of that order, which would split it.", "Our tests had no ²H, and no ¹⁴N in a molecule. Where water or a CH₃, NH₃ or NH₄ group turns, a measured coupling is an average, and can be far smaller.", "The remaining notes are on the crystal's structure and ground state.", "Without a U, the gap in r²SCAN+rVV10 of a compound with moments on an open d shell can be several times too narrow.", "r²SCAN+rVV10 can choose the wrong magnetic order, or give one to a crystal that really has none."], "caution": "Some of these results are doubtful; see the notes after them.", "structure": {"cell": {"a": 11.188, "b": 20.83, "c": 7.473, "beta": 100.92}, "sites": [["Rh", "2a", 0, 0, 0], ["C", "4i", 0.2719, 0, 0.5967], ["C", "8j", 0.0795, 0.1209, 0.8239], ["C", "8j", 0.1203, 0.0548, 0.3846], ["C", "8j", 0.154, 0.1738, 0.8112], ["C", "8j", 0.1824, 0.3823, 0.0045], ["C", "8j", 0.2199, 0.0573, 0.5274], ["C", "8j", 0.2265, 0.3271, 0.0968], ["C", "8j", 0.2383, 0.0667, 1.0023], ["P", "4h", 0, 0.3355, 0.5], ["N", "4i", 0.0717, 0, 0.3103], ["N", "8j", 0.1185, 0.0691, 0.9285], ["H", "4i", 0.3529, 0, 0.7024], ["H", "8j", 0.0886, 0.3869, 0.9361], ["H", "8j", 0.1174, 0.2139, 0.7262], ["H", "8j", 0.1669, 0.2867, 0.1062], ["H", "8j", 0.2573, 0.1029, 0.5774], ["S", "4i", 0.3049, 0, 0.1274], ["S", "8j", 0.0702, 0.1305, 0.2958], ["F", "8j", 0.0327, 0.2808, 0.3629], ["F", "8j", 0.0308, 0.3905, 0.3626], ["F", "8j", 0.1401, 0.3349, 0.6064]], "relaxed_in": "r²SCAN+rVV10", "starting_structure": "a measured one from the Crystallography Open Database"}, "values": {"sites": {"Rh": {"Vzz_1e21_V_per_m2": -8.71, "asymmetry": 0.08}, "C1": {"Vzz_1e21_V_per_m2": 3.74, "asymmetry": 0.02}, "C2": {"Vzz_1e21_V_per_m2": -2.07, "asymmetry": 0.3}, "C3": {"Vzz_1e21_V_per_m2": -2.04, "asymmetry": 0.34}, "C4": {"Vzz_1e21_V_per_m2": 2.88, "asymmetry": 0.42}, "C5": {"Vzz_1e21_V_per_m2": 2.74, "asymmetry": 0.36}, "C6": {"Vzz_1e21_V_per_m2": 2.69, "asymmetry": 0.38}, "C7": {"Vzz_1e21_V_per_m2": 3.9, "asymmetry": 0.01}, "C8": {"Vzz_1e21_V_per_m2": -2.03, "asymmetry": 0.3}, "P": {"Vzz_1e21_V_per_m2": -0.169, "asymmetry": 0.56}, "N1": {"Vzz_1e21_V_per_m2": -7.04, "asymmetry": 0.3, "Vzz_axis": "at 59° to its shortest bond (to C)", "isotope": "14N", "quadrupole_coupling_size_MHz": 3.48, "highest_NQR_line_MHz": 2.87}, "N2": {"Vzz_1e21_V_per_m2": -4.57, "asymmetry": 0.68, "Vzz_axis": "at 59° to its shortest bond (to C)", "isotope": "14N", "quadrupole_coupling_size_MHz": 2.26, "highest_NQR_line_MHz": 2.08}, "H1": {"Vzz_1e21_V_per_m2": 2.86, "asymmetry": 0.04, "isotope": "2H", "quadrupole_coupling_size_MHz": 0.197, "highest_NQR_line_MHz": 0.15}, "H2": {"Vzz_1e21_V_per_m2": 2.84, "asymmetry": 0.08, "isotope": "2H", "quadrupole_coupling_size_MHz": 0.196, "highest_NQR_line_MHz": 0.151}, "H3": {"Vzz_1e21_V_per_m2": 2.75, "asymmetry": 0.07, "isotope": "2H", "quadrupole_coupling_size_MHz": 0.19, "highest_NQR_line_MHz": 0.146}, "H4": {"Vzz_1e21_V_per_m2": 2.84, "asymmetry": 0.05, "isotope": "2H", "quadrupole_coupling_size_MHz": 0.196, "highest_NQR_line_MHz": 0.15}, "H5": {"Vzz_1e21_V_per_m2": 2.88, "asymmetry": 0.07, "isotope": "2H", "quadrupole_coupling_size_MHz": 0.199, "highest_NQR_line_MHz": 0.153}, "S1": {"Vzz_1e21_V_per_m2": -24.1, "asymmetry": 0.8, "isotope": "33S", "quadrupole_coupling_size_MHz": 40.4, "highest_NQR_line_MHz": 22.2}, "S2": {"Vzz_1e21_V_per_m2": -22.5, "asymmetry": 0.88, "isotope": "33S", "quadrupole_coupling_size_MHz": 37.8, "highest_NQR_line_MHz": 21.2}, "F1": {"Vzz_1e21_V_per_m2": 19.0, "asymmetry": 0.02}, "F2": {"Vzz_1e21_V_per_m2": 19.1, "asymmetry": 0.01}, "F3": {"Vzz_1e21_V_per_m2": 19.1, "asymmetry": 0.03}}}, "ground_state": {"method": "r²SCAN+rVV10", "program": "dft", "energy_above_hull_meV_per_atom": 256, "magnetic_order": "ferromagnetic", "kind_of_order_is_decided_in_this_method": false}, "notes_on_the_results": {"notes": ["By Löwdin's projections, N1's p orbital along the axis of Vzz holds 1.53 electrons, and the two across it 1.21 each on average; N2's p orbital along the axis of Vzz holds 1.46 electrons, and the two across it 1.23 each on average. These counts move charge from anions to cations, so they compare only between sites with like neighbours, and to about 0.03 electron. In our tests such counts followed large changes of a gradient, but not always those of about 10%.", "Where the asymmetry is near 1, Vzz's sign and axis say little.", "The remaining notes are on the crystal's structure and ground state.", "The magnetic order is undecided, since the lowest states are too close to rank with confidence. The spins lie 7.5 Å or more apart and hardly couple, so they would be paramagnetic at all but the lowest temperatures.", "The ground state leaves out spin–orbit coupling, which is strong on Rh, and can change or remove the moments, and with them the order and any gap."]}, "run_times": {"this_property": ["r²SCAN+rVV10 single point with electric field gradients (75 atoms, 48 k-points, spin-polarised): 76 s on 16 vCPUs (AMD EPYC).", "r²SCAN+rVV10 single point (75 atoms, 48 k-points, spin-polarised): 4.7 min on 16 vCPUs (Intel Xeon).", "Together these used 96 vCPU-minutes."]}}